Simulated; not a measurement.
{"fragment": "CH3CH2CHC", "formula": "C4H6", "face": "Ir(100)", "about": "Part of a network of reactions for the thermal atomic layer deposition of Ir on itself. The slab was cut from the crystal at rev-vdW-DF2's lattice (a = 3.859 Å), and is 7.7 Å thick, with its lowest 60% of atoms held. In rev-vdW-DF2 its surface energy is 22% above that of the lowest face that was tried, (111). In rev-vdW-DF2's tests of this slab with Cl, CO and an adatom, a finer k-mesh than the energies' moved an energy of adsorption by up to 0.009 eV (0.5%), a wider cell (where the site was the same) by 0.02 eV (0.9%), and more held layers by 0.06 eV (3.3%), where the percentages are of those energies' mean size. This face is as it was cut. A real clean Ir(100) takes on a denser, nearly hexagonal top layer, which many adsorbates undo, and which wasn't calculated.", "method": "Plane-wave PAW DFT. rev-vdW-DF2 made the structures and vibrations, from starts that learned potentials proposed, and r²SCAN+rVV10, optB88-vdW and RPBE are single points on those structures. optB88-vdW is close kin to rev-vdW-DF2, so their agreement shows little, and RPBE has no dispersion, so it binds large fragments too weakly. A star marks what is adsorbed. Each fragment is alone in its cell on a clean face, where a film that grows is crowded and rough. Energies are electronic, with no zero-point energy unless they say so. The slab is Ir80, with its lowest 48 atoms held, in a cell of 1.19 nm² by 25 Å, with a dipole correction. Its k-mesh is 2×2 shifted for structures and 3×3 shifted for energies, which are extrapolated from a Gaussian smearing of 0.2 eV. Each energy had a search for lower electronic states. rev-vdW-DF2's also tested for a magnet, and the other methods have spin only where it found one. Free molecules and solids were relaxed in rev-vdW-DF2 too, in cells and meshes of their own, and each method has one cutoff for them and the slab. Atoms count as bonded within 1.22 times the sum of their covalent radii plus 0.1 Å, and hollows of different stacking aren't told apart. Wavenumbers are with the slab held still, so by the reduced mass the stretch of a bond to one of its atoms is too low, by up to about half where that atom is much the lighter.", "search": "The learned potential PET-MAD relaxed 112 starts, which were made by docking it at random sites. It then tried 64 changes to the lowest. Another learned potential relaxed 144 more starts. DFT relaxed 5 of the proposed structures.", "known_errors": ["Against 9 binding energies of H, O and small molecules on Ru, Rh and Ir, derived from measurements, the mean absolute error was 0.33 eV (29% of the mean size) in rev-vdW-DF2, 0.49 (43%) in r²SCAN+rVV10, 0.33 (29%) in optB88-vdW and 0.29 (25%) in RPBE. In rev-vdW-DF2, all of them were too strong. RPBE's error is mostly that of NH₃ and two alkanes, which it binds too weakly or not at all. In rev-vdW-DF2, 7 differences between them of over 0.2 eV (0.61 on average) were 25% off, and 100% had the right sign. So rev-vdW-DF2 missed our pass mark (0.2 eV and 25%, with differences under 50% off and 85% right in sign). Trends between faces are barely tested. No measured case had a halogen, a precursor or a large ligand, or was on Mo or a compound.", "A random 75 early fragments were searched again, about three times as hard and from another seed. In rev-vdW-DF2 that found a state over 0.1 eV lower (3% of a mean formation energy) in 6 of them, by at most 0.8 eV. The larger ones among them had had about 50 to 65 starts on PET-MAD, where later ones have 112."], "formation_energy_eV": {"reaction": "4 CH4(g) → CH3CH2CHC* + 5 H2(g)", "rev-vdW-DF2": 2.24, "r²SCAN+rVV10": 2.44, "optB88-vdW": 2.33, "RPBE": 3.59, "range": "1.35 eV, 51% of their mean size (0.20 eV without RPBE)", "signs": "agree"}, "in_rev-vdW-DF2": {"bonded": "C to 4 Ir; C to 1 Ir", "bonds_to_the_slab_Å": {"C1–Ir(s)": [2.15, 2.17, 2.17, 2.21], "C2–Ir(s)": [2.25]}, "own_bonds_Å": {"C1–C2": 1.44, "C2–C4": 1.51, "C4–C7": 1.53}, "bader_charge_e": -0.34, "bader_charges_e": {"C1": -0.45, "C2": -0.05, "C4": 0.05, "C7": 0.03}, "work_function_eV": {"clean": 5.81, "with_it": 5.25}, "d_band_centre_of_the_bonded_atoms_when_clean_eV": -2.02, "largest_move_of_a_slab_atom_Å": 0.11, "wavenumbers_cm-1": "60 75 136 200 219 250 321 397 426 546 750 840 871 999 1040 1079 1183 1218 1269 1340 1356 1392 1425 1431 2870 2879 2912 2976 2990 3018", "poses_and_their_eV_above_it_on_the_structures_mesh": [["C to 4 Ir; C to 1 Ir", 0.0], ["C to 4 Ir; C to 1 Ir", 0.05], ["C to 4 Ir; C to 1 Ir", 0.17], ["C to 2 Ir; C to 1 Ir", 0.39]], "structure_Å": "C1 0.00 0.00 1.06; C2 0.67 0.67 2.14; H3 1.52 0.16 2.60; C4 0.00 1.67 3.05; H5 -0.35 1.10 3.93; H6 -0.90 2.08 2.56; C7 0.92 2.80 3.51; H8 0.42 3.44 4.25; H9 1.85 2.41 3.95; H10 1.20 3.44 2.65; Ir(s) -1.37 -1.34 0.06; Ir(s) -1.40 1.35 0.02; Ir(s) 1.32 -1.37 0.02; Ir(s) 1.34 1.38 0.10"}, "run_times": ["a search for a fragment's poses with the learned potential PET-MAD (90 atoms): 552 s on 16 vCPUs (AMD EPYC).", "relaxations with a learned potential, and not DFT (90 atoms): 22 s on one shared H100.", "rev-vdW-DF2 relaxation of a slab, 6 runs (80 to 90 atoms): 58 to 321 s each on 16 vCPUs (AMD EPYC, Intel Xeon).", "rev-vdW-DF2 single point on a slab, with a search for lower electronic states, 3 runs (80 to 90 atoms): 29 to 931 s each on 16 vCPUs (AMD EPYC, Intel Xeon).", "r²SCAN+rVV10 single point on a slab, with a search for lower electronic states, 2 runs (80 to 90 atoms): 193 to 773 s each on 16 vCPUs (AMD EPYC, Intel Xeon).", "optB88-vdW single point on a slab, with a search for lower electronic states, 2 runs (80 to 90 atoms): 49 to 97 s each on 16 vCPUs (AMD EPYC).", "RPBE single point on a slab, with a search for lower electronic states, 2 runs (80 to 90 atoms): 56 to 58 s each on 16 vCPUs (AMD EPYC).", "rev-vdW-DF2 force constants of an adsorbate by finite differences in the DFT code, 2 runs (90 atoms): 1,159 to 1,347 s each on 16 vCPUs (Intel Xeon)."]}